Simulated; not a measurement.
{"material": "MoNi₃ on 4H-SiC(000-1)", "family": "contacts to silicon carbide", "design": {"semiconductor": "4H-SiC", "face": "(000-1)", "contact": "MoNi3"}, "name": "MoNi₃ on 4H-SiC(000-1)", "semiconductor": "4H-SiC", "semiconductor_face": "(000-1)", "contact": "MoNi3", "contact_structure": "relaxed from COD 1522820", "contact_space_group": "Pmmn", "spin": "none, so any magnetic order is left out", "terminating_element": null, "segregated_element": null, "method": "Periodic cells of alternating semiconductor and contact, each with two interfaces and its own orientation of the contact, which takes the strain. The learned potential PET-MAD chose each cell's endings and arrangement. Our DFT code then relaxed all but the semiconductor's middle in r²SCAN (PAW, 480 eV). A barrier joins r²SCAN's Fermi level to the bulk's HSE06 band edges through the electrostatic potential in that middle, with spin–orbit coupling in the valence edge. It is the named face's, and the interface energy is the mean of that face's and the opposite one's. The interface energy is against the bulk semiconductor and the strained contact, whose strain energy is the learned potential's, at the chemical potentials given, which are in the middle of any range that is left free, and against the pure element for any added atoms. That with no reservoir has each cell at the potentials that favour it least, of those that the two crystals allow. A relaxation has settled once its forces are under 0.12 eV/Å and the next step promises under 0.03 eV, or once they are under 0.35 eV/Å and two steps have gained under 0.03 eV.", "check_against_measurements": {"summary": "This method failed its comparison with measurements on such contacts. Against 8 published barriers of cleanly laid or reacted contacts on bare 6H-SiC, it was 0.39 eV off (root mean square), and 0.18 eV too high on average. Seven more, on oxygen-covered 3C-SiC, were 0.71 eV too low. Over all 15, the difference between two contacts was 0.51 eV off, which is worse than the 0.41 eV of predicting none, and had the right sign in only 12 of 23 pairs that differ by 0.2 eV or more. Most compounds, and interface energies, are unchecked. The calculated gaps are 0.11 to 0.14 eV under the measured ones in Hara's thesis (Kyoto University). So these values are this method's, and aren't known to be a real contact's.", "properties": {}}, "notes": ["on this polar face the barrier is rough, as the potential's slope in the semiconductor's middle is followed in a straight line to the face", "every interface is clean and at 0 K; the search lets the outer 3 to 4 Å of each crystal mix, which for a reactive metal can take up most or all of the contact, as that may be only 11 Å thick", "the search is short and can miss the lowest arrangement, and the barriers have no image lowering or band bending", "the k-mesh is shifted to leave out the zone's centre, so states at a band's very edge aren't sampled; a negative barrier means that the Fermi level lies in the band, and its size is rough", "VASP supplied the band edges' small steps from the k-mesh to the true extrema, and the spin–orbit shift", "the search could add or remove outer atoms, so the element that meets the contact needn't be the one that usually ends this face"], "electron_barrier_eV": 1.41, "hole_barrier_eV": 1.72, "hse06_band_gap_eV": 3.14, "interface_energy_J_per_m2": 1.55, "interface_energy_with_no_reservoir_J_per_m2": 1.95, "values_are": "means over the cells", "cells_without_a_result": 0, "barrier_standard_error_eV": 0.24, "barrier_standard_error_is": "from these cells' scatter", "chemical_potentials_against_the_elements_eV": {"Si": -0.36, "C": -0.36, "Mo": -0.11, "Ni": -0.04}, "cells": [{"contact_face": "(011)", "contact_strains_percent": [5.9, -3.1], "area_angstrom2": 57.4, "formula": "C56Mo16Ni55Si64", "electron_barrier_eV": 1.17, "hole_barrier_eV": 1.97, "interface_energy_J_per_m2": 1.5, "rough_electron_barrier_at_the_opposite_face_eV": 1.47, "k_mesh": [4, 4, 1], "largest_force_eV_per_angstrom": 0.111, "relaxation_settled": true, "thickest_mixed_layer_angstrom": 0.6, "contact_atoms": 71, "contact_atoms_over_3.6_angstrom_from_the_semiconductors": 45, "structure_from_the_learned_potential": {"lattice_angstrom": [[6.152, 5.327, 0.0], [-7.689, 2.664, 0.0], [2.165, -0.996, 36.636]], "species": ["Ni", "Ni", "Ni", "Ni", "Mo", "Mo", "Mo", "Mo", "Ni", "Ni", "Ni", "Ni", "Ni", "Ni", "Si", "Ni", "Ni", "Ni", "Si", "Si", "Si", "Si", "Si", "Si", "Si", "C", "C", "C", "C", "C", "C", "C", "Si", "Si", "Si", "Si", "Si", "Si", "Si", "C", "C", "C", "C", "C", "C", "C", "Si", "Si", "Si", "Si", "Si", "Si", "Si", "C", "C", "C", "C", "C", "C", "C", "Si", "Si", "Si", "Si", "Si", "Si", "Si", "C", "C", "C", "C", "C", "C", "C", "Si", "Si", "Si", "Si", "Si", "Si", "Si", "C", "C", "C", "C", "C", "C", "C", "Si", "Si", "Si", "Si", "Si", "Si", "Si", "C", "C", "C", "C", "C", "C", "C", "Si", "Si", "Si", "Si", "Si", "Si", "Si", "C", "C", "C", "C", "C", "C", "C", "Si", "Si", "Si", "Si", "Si", "Si", "Si", "C", "C", "C", "C", "C", "C", "C", "Si", "Si", "Si", "Si", "Si", "Si", "Si", "Ni", "Ni", "Ni", "Ni", "Ni", "Ni", "Ni", "Ni", "Ni", "Ni", "Mo", "Mo", "Mo", "Mo", "Ni", "Ni", "Ni", "Ni", "Ni", "Ni", "Ni", "Ni", "Ni", "Ni", "Ni", "Ni", "Mo", "Mo", "Mo", "Mo", "Ni", "Ni", "Ni", "Ni", "Ni", "Ni", "Ni", "Ni", "Ni", "Ni", "Ni", "Ni", "Mo", "Mo", "Mo", "Mo", "Ni", "Ni", "Ni", "Ni", "Ni", "Ni", "Ni", "Ni"], "cartesian_positions_angstrom": [[-2.01, 5.797, -15.046], [1.832, 4.457, -15.03], [-5.27, 2.629, -14.599], [-1.42, 1.252, -14.388], [0.988, 2.088, -14.268], [-2.832, 3.39, -14.257], [3.907, 4.248, -13.51], [0.058, 5.49, -13.44], [-1.373, 7.585, -13.387], [2.499, 6.294, -13.395], [-4.602, 4.621, -12.874], [-0.799, 3.134, -12.749], [-2.228, 5.26, -12.615], [1.634, 3.888, -12.519], [-5.263, 2.343, -12.459], [-1.568, 0.844, -11.928], [0.924, 1.399, -11.945], [-3.088, 3.084, -11.841], [0.025, 5.322, -10.598], [-3.078, 5.302, -10.474], [3.048, 5.317, -10.465], [-1.559, 7.97, -10.393], [-1.441, 2.672, -10.374], [1.556, 2.78, -10.358], [-4.63, 2.63, -10.207], [-1.517, 6.197, -9.846], [3.122, 3.565, -9.767], [-1.543, 0.884, -9.763], [-6.175, 3.589, -9.76], [1.529, 6.166, -9.748], [-3.053, 3.546, -9.74], [0.016, 3.615, -9.731], [-1.528, 6.211, -7.919], [3.095, 3.556, -7.872], [1.535, 6.19, -7.872], [-1.546, 0.885, -7.876], [0.001, 3.576, -7.861], [-6.175, 3.574, -7.862], [-3.069, 3.547, -7.858], [-0.002, 7.106, -7.272], [4.63, 4.44, -7.264], [-4.614, 4.44, -7.26], [-0.018, 1.79, -7.252], [-3.08, 1.769, -7.254], [-1.541, 4.452, -7.251], [1.55, 4.43, -7.236], [-0.006, 1.781, -5.352], [1.542, 4.438, -5.347], [-4.614, 4.441, -5.355], [4.62, 4.44, -5.359], [-3.077, 1.775, -5.353], [-1.539, 4.447, -5.353], [-0.002, 7.105, -5.362], [-6.154, 3.554, -4.728], [3.08, 3.552, -4.724], [-3.076, 3.552, -4.726], [-1.536, 6.219, -4.723], [-1.54, 0.887, -4.724], [-0.002, 3.555, -4.722], [1.536, 6.217, -4.724], [-6.152, 3.552, -2.832], [3.076, 3.552, -2.832], [-3.076, 3.552, -2.832], [-1.538, 6.215, -2.832], [-1.538, 0.888, -2.832], [0.0, 3.552, -2.832], [1.538, 6.215, -2.832], [-4.614, 2.664, -2.209], [-3.076, 5.327, -2.209], [-1.538, 2.664, -2.209], [0.0, 5.327, -2.209], [0.0, 0.0, -2.209], [1.538, 2.664, -2.209], [3.076, 5.327, -2.209], [-4.614, 2.664, -0.315], [-3.076, 5.327, -0.315], [-1.538, 2.664, -0.315], [0.0, 5.327, -0.315], [0.0, 0.0, -0.315], [1.538, 2.664, -0.315], [3.076, 5.327, -0.315], [-6.152, 3.552, 0.315], [3.076, 3.552, 0.315], [-3.076, 3.552, 0.315], [-1.538, 6.215, 0.315], [-1.538, 0.888, 0.315], [0.0, 3.552, 0.315], [1.538, 6.215, 0.315], [-6.152, 3.552, 2.203], [3.076, 3.552, 2.203], [-3.076, 3.552, 2.203], [-1.538, 6.215, 2.203], [-1.538, 0.888, 2.203], [0.0, 3.552, 2.203], [1.538, 6.215, 2.203], [0.0, 1.776, 2.826], [1.538, 4.44, 2.826], [-4.614, 4.44, 2.826], [4.614, 4.44, 2.826], [-3.076, 1.776, 2.826], [-1.538, 4.44, 2.826], [0.0, 7.103, 2.826], [-0.0, 1.78, 4.713], [1.546, 4.44, 4.72], [-4.624, 4.447, 4.716], [4.62, 4.432, 4.72], [-3.085, 1.773, 4.714], [-1.533, 4.434, 4.719], [0.003, 7.102, 4.724], [-6.161, 3.556, 5.363], [3.082, 3.555, 5.373], [-3.092, 3.554, 5.333], [-1.524, 6.203, 5.364], [-1.54, 0.886, 5.326], [0.015, 3.556, 5.361], [1.533, 6.207, 5.374], [-1.546, 0.892, 7.192], [-3.101, 3.56, 7.204], [-1.519, 6.189, 7.255], [-6.175, 3.555, 7.251], [0.026, 3.554, 7.253], [3.095, 3.565, 7.271], [1.527, 6.192, 7.272], [-1.543, 2.67, 7.758], [6.121, 5.311, 7.834], [-4.649, 2.648, 7.84], [3.089, 5.354, 7.872], [-3.064, 5.332, 7.875], [1.566, 2.667, 7.907], [0.014, 5.3, 7.982], [-1.695, 3.005, 9.563], [5.793, 5.169, 9.688], [-4.777, 2.613, 9.703], [3.338, 5.507, 9.754], [-2.765, 5.147, 9.775], [1.712, 2.655, 9.816], [-0.036, 5.062, 9.979], [-3.049, 2.043, 10.933], [-6.546, 3.388, 10.948], [-0.165, 2.822, 11.036], [-4.359, 4.305, 11.042], [2.017, 4.494, 11.176], [-1.489, 6.294, 11.293], [0.89, 6.752, 11.664], [4.841, 5.764, 11.72], [-2.294, 3.909, 12.393], [1.597, 2.531, 12.617], [-3.72, 6.067, 12.569], [0.05, 4.614, 12.717], [-6.992, 2.752, 13.28], [-3.168, 1.406, 13.287], [-4.552, 3.497, 13.387], [-0.745, 2.223, 13.422], [-1.706, 5.728, 14.051], [2.169, 4.401, 14.08], [0.725, 6.452, 14.248], [4.583, 5.136, 14.247], [1.326, 1.963, 14.904], [-2.504, 3.325, 14.814], [-0.103, 4.06, 15.086], [-3.957, 5.392, 14.992], [2.796, 6.212, 15.708], [-1.046, 7.547, 15.709], [-0.932, 1.67, 15.861], [-4.768, 3.004, 15.846], [1.974, 3.82, 16.541], [-1.885, 5.162, 16.52], [0.542, 5.929, 16.696], [4.39, 4.596, 16.687], [1.136, 1.416, 17.354], [-2.706, 2.76, 17.31], [-0.302, 3.484, 17.524], [-4.146, 4.818, 17.501], [-1.231, 7.016, 18.149], [2.617, 5.689, 18.135], [-1.126, 1.092, 18.308], [-4.978, 2.429, 18.302], [1.768, 3.243, 18.963], [-2.072, 4.59, 18.941], [4.189, 4.023, 19.128], [0.349, 5.353, 19.128], [0.942, 0.854, 19.82], [-2.897, 2.213, 19.726], [-0.479, 2.967, 19.944], [-4.326, 4.305, 19.937], [-1.436, 6.431, 20.64], [2.409, 5.086, 20.606], [-1.321, 0.496, 20.785], [-5.194, 1.834, 20.786], [-2.246, 4.083, 21.35], [1.59, 2.745, 21.405]]}, "structure_relaxed_in_r2scan": {"lattice_angstrom": [[6.152, 5.327, 0.0], [-7.689, 2.664, 0.0], [2.154, -1.048, 36.629]], "species": ["Ni", "Ni", "Ni", "Ni", "Mo", "Mo", "Mo", "Mo", "Ni", "Ni", "Ni", "Ni", "Ni", "Ni", "Si", "Ni", "Ni", "Ni", "Si", "Si", "Si", "Si", "Si", "Si", "Si", "C", "C", "C", "C", "C", "C", "C", "Si", "Si", "Si", "Si", "Si", "Si", "Si", "C", "C", "C", "C", "C", "C", "C", "Si", "Si", "Si", "Si", "Si", "Si", "Si", "C", "C", "C", "C", "C", "C", "C", "Si", "Si", "Si", "Si", "Si", "Si", "Si", "C", "C", "C", "C", "C", "C", "C", "Si", "Si", "Si", "Si", "Si", "Si", "Si", "C", "C", "C", "C", "C", "C", "C", "Si", "Si", "Si", "Si", "Si", "Si", "Si", "C", "C", "C", "C", "C", "C", "C", "Si", "Si", "Si", "Si", "Si", "Si", "Si", "C", "C", "C", "C", "C", "C", "C", "Si", "Si", "Si", "Si", "Si", "Si", "Si", "C", "C", "C", "C", "C", "C", "C", "Si", "Si", "Si", "Si", "Si", "Si", "Si", "Ni", "Ni", "Ni", "Ni", "Ni", "Ni", "Ni", "Ni", "Ni", "Ni", "Mo", "Mo", "Mo", "Mo", "Ni", "Ni", "Ni", "Ni", "Ni", "Ni", "Ni", "Ni", "Ni", "Ni", "Ni", "Ni", "Mo", "Mo", "Mo", "Mo", "Ni", "Ni", "Ni", "Ni", "Ni", "Ni", "Ni", "Ni", "Ni", "Ni", "Ni", "Ni", "Mo", "Mo", "Mo", "Mo", "Ni", "Ni", "Ni", "Ni", "Ni", "Ni", "Ni", "Ni"], "cartesian_positions_angstrom": [[-2.009, 5.83, -15.049], [1.828, 4.5, -15.041], [-5.267, 2.704, -14.569], [-1.408, 1.305, -14.389], [0.998, 2.153, -14.27], [-2.822, 3.461, -14.248], [3.898, 4.28, -13.548], [0.05, 5.516, -13.446], [-1.382, 7.59, -13.407], [2.501, 6.318, -13.449], [-4.615, 4.642, -12.896], [-0.807, 3.148, -12.758], [-2.252, 5.302, -12.599], [1.634, 3.926, -12.5], [-5.252, 2.308, -12.441], [-1.598, 0.814, -11.92], [0.932, 1.37, -11.968], [-3.087, 3.116, -11.834], [0.039, 5.311, -10.608], [-3.078, 5.292, -10.466], [3.048, 5.292, -10.458], [-1.566, 7.963, -10.394], [-1.442, 2.663, -10.369], [1.558, 2.764, -10.378], [-4.623, 2.608, -10.21], [-1.513, 6.19, -9.844], [3.122, 3.545, -9.755], [-1.542, 0.877, -9.755], [-6.168, 3.574, -9.763], [1.539, 6.155, -9.735], [-3.052, 3.536, -9.728], [0.02, 3.598, -9.724], [-1.528, 6.204, -7.922], [3.092, 3.546, -7.87], [1.539, 6.181, -7.867], [-1.549, 0.88, -7.876], [-0.001, 3.568, -7.86], [-6.177, 3.565, -7.865], [-3.066, 3.538, -7.856], [-0.001, 7.1, -7.266], [4.629, 4.433, -7.257], [-4.616, 4.43, -7.251], [-0.018, 1.782, -7.244], [-3.08, 1.762, -7.24], [-1.541, 4.446, -7.242], [1.549, 4.422, -7.226], [-0.006, 1.776, -5.352], [1.542, 4.434, -5.345], [-4.615, 4.436, -5.354], [4.62, 4.436, -5.359], [-3.076, 1.77, -5.352], [-1.539, 4.444, -5.352], [-0.003, 7.101, -5.363], [-6.154, 3.55, -4.723], [3.081, 3.548, -4.718], [-3.076, 3.549, -4.72], [-1.536, 6.216, -4.718], [-1.539, 0.883, -4.718], [-0.002, 3.551, -4.717], [1.535, 6.214, -4.72], [-6.152, 3.552, -2.832], [3.076, 3.552, -2.832], [-3.076, 3.552, -2.832], [-1.538, 6.215, -2.832], [-1.538, 0.888, -2.832], [0.0, 3.552, -2.832], [1.538, 6.215, -2.832], [-4.614, 2.664, -2.209], [-3.076, 5.327, -2.209], [-1.538, 2.664, -2.209], [0.0, 5.327, -2.209], [0.0, 0.0, -2.209], [1.538, 2.664, -2.209], [3.076, 5.327, -2.209], [-4.614, 2.664, -0.315], [-3.076, 5.327, -0.315], [-1.538, 2.664, -0.315], [0.0, 5.327, -0.315], [0.0, 0.0, -0.315], [1.538, 2.664, -0.315], [3.076, 5.327, -0.315], [-6.152, 3.552, 0.315], [3.076, 3.552, 0.315], [-3.076, 3.552, 0.315], [-1.538, 6.215, 0.315], [-1.538, 0.888, 0.315], [0.0, 3.552, 0.315], [1.538, 6.215, 0.315], [-6.152, 3.552, 2.203], [3.076, 3.552, 2.203], [-3.076, 3.552, 2.203], [-1.538, 6.215, 2.203], [-1.538, 0.888, 2.203], [0.0, 3.552, 2.203], [1.538, 6.215, 2.203], [0.0, 1.776, 2.826], [1.538, 4.44, 2.826], [-4.614, 4.44, 2.826], [4.614, 4.44, 2.826], [-3.076, 1.776, 2.826], [-1.538, 4.44, 2.826], [0.0, 7.103, 2.826], [0.001, 1.78, 4.717], [1.546, 4.444, 4.722], [-4.624, 4.45, 4.721], [4.62, 4.434, 4.722], [-3.085, 1.773, 4.719], [-1.534, 4.438, 4.72], [0.003, 7.103, 4.729], [-6.16, 3.555, 5.362], [3.082, 3.56, 5.37], [-3.091, 3.556, 5.328], [-1.524, 6.207, 5.364], [-1.539, 0.886, 5.323], [0.014, 3.559, 5.348], [1.533, 6.209, 5.377], [-1.548, 0.895, 7.192], [-3.096, 3.564, 7.201], [-1.523, 6.192, 7.261], [-6.168, 3.556, 7.259], [0.025, 3.561, 7.237], [3.096, 3.57, 7.277], [1.528, 6.198, 7.287], [-1.537, 2.672, 7.737], [6.115, 5.318, 7.842], [-4.641, 2.654, 7.854], [3.096, 5.36, 7.885], [-3.064, 5.333, 7.869], [1.559, 2.671, 7.886], [0.013, 5.301, 7.977], [-1.674, 3.018, 9.535], [5.829, 5.204, 9.697], [-4.699, 2.671, 9.718], [3.268, 5.556, 9.782], [-2.741, 5.135, 9.768], [1.661, 2.641, 9.776], [-0.108, 5.014, 9.961], [-2.995, 2.114, 10.961], [-6.494, 3.382, 10.96], [-0.161, 2.807, 11.032], [-4.391, 4.432, 11.027], [2.01, 4.419, 11.161], [-1.47, 6.31, 11.285], [0.935, 6.74, 11.665], [4.823, 5.731, 11.689], [-2.297, 3.962, 12.43], [1.585, 2.53, 12.656], [-3.706, 6.086, 12.59], [0.064, 4.615, 12.708], [-7.004, 2.729, 13.271], [-3.162, 1.386, 13.291], [-4.583, 3.43, 13.355], [-0.76, 2.19, 13.406], [-1.69, 5.738, 14.066], [2.179, 4.418, 14.091], [0.734, 6.45, 14.252], [4.593, 5.158, 14.252], [1.328, 1.941, 14.911], [-2.511, 3.322, 14.809], [-0.102, 4.051, 15.075], [-3.962, 5.375, 14.979], [2.8, 6.215, 15.712], [-1.037, 7.55, 15.708], [-0.924, 1.671, 15.861], [-4.762, 2.993, 15.843], [1.971, 3.804, 16.537], [-1.885, 5.147, 16.511], [0.535, 5.912, 16.685], [4.386, 4.576, 16.67], [1.139, 1.408, 17.344], [-2.706, 2.752, 17.294], [-0.301, 3.487, 17.52], [-4.145, 4.819, 17.494], [-1.236, 7.002, 18.13], [2.615, 5.678, 18.11], [-1.132, 1.081, 18.306], [-4.987, 2.418, 18.305], [1.77, 3.25, 18.963], [-2.072, 4.597, 18.943], [4.187, 4.018, 19.114], [0.355, 5.35, 19.122], [0.923, 0.847, 19.809], [-2.911, 2.193, 19.706], [-0.494, 2.942, 19.923], [-4.343, 4.281, 19.916], [-1.437, 6.435, 20.615], [2.415, 5.099, 20.593], [-1.336, 0.502, 20.784], [-5.196, 1.831, 20.785], [-2.263, 4.057, 21.329], [1.571, 2.726, 21.38]]}}, {"contact_face": "(010)", "contact_strains_percent": [4.3, -4.8], "area_angstrom2": 73.7, "formula": "C72Mo24Ni79Si81", "electron_barrier_eV": 1.66, "hole_barrier_eV": 1.48, "interface_energy_J_per_m2": 1.6, "rough_electron_barrier_at_the_opposite_face_eV": 1.52, "k_mesh": [4, 4, 1], "largest_force_eV_per_angstrom": 0.074, "relaxation_settled": true, "thickest_mixed_layer_angstrom": 0.6, "contact_atoms": 103, "contact_atoms_over_3.6_angstrom_from_the_semiconductors": 69, "structure_from_the_learned_potential": {"lattice_angstrom": [[9.227, 0.0, 0.0], [4.614, 7.991, 0.0], [0.807, 0.238, 38.111]], "species": ["Ni", "Ni", "Ni", "Ni", "Ni", "Ni", "Ni", "Ni", "Mo", "Mo", "Mo", "Ni", "Ni", "Ni", "Mo", "Ni", "Si", "Ni", "Ni", "Ni", "Ni", "Ni", "Ni", "Ni", "Si", "Si", "Si", "Si", "Si", "Si", "Si", "Si", "Si", "C", "C", "C", "C", "C", "C", "C", "C", "C", "Si", "Si", "Si", "Si", "Si", "Si", "Si", "Si", "Si", "C", "C", "C", "C", "C", "C", "C", "C", "C", "Si", "Si", "Si", "Si", "Si", "Si", "Si", "Si", "Si", "C", "C", "C", "C", "C", "C", "C", "C", "C", "Si", "Si", "Si", "Si", "Si", "Si", "Si", "Si", "Si", "C", "C", "C", "C", "C", "C", "C", "C", "C", "Si", "Si", "Si", "Si", "Si", "Si", "Si", "Si", "Si", "C", "C", "C", "C", "C", "C", "C", "C", "C", "Si", "Si", "Si", "Si", "Si", "Si", "Si", "Si", "Si", "C", "C", "C", "C", "C", "C", "C", "C", "C", "Si", "Si", "Si", "Si", "Si", "Si", "Si", "Si", "Si", "C", "C", "C", "C", "C", "C", "C", "C", "C", "Si", "Si", "Si", "Si", "Si", "Si", "Si", "Si", "Si", "C", "C", "C", "C", "C", "C", "C", "C", "C", "Si", "Si", "Si", "Ni", "Si", "Si", "Si", "Si", "Si", "Ni", "Ni", "Ni", "Ni", "Ni", "Ni", "Ni", "Mo", "Mo", "Mo", "Ni", "Ni", "Ni", "Ni", "Mo", "Ni", "Ni", "Ni", "Ni", "Ni", "Ni", "Ni", "Ni", "Ni", "Ni", "Ni", "Ni", "Mo", "Mo", "Mo", "Mo", "Ni", "Ni", "Ni", "Ni", "Ni", "Ni", "Ni", "Ni", "Mo", "Mo", "Mo", "Mo", "Ni", "Ni", "Ni", "Ni", "Ni", "Ni", "Ni", "Ni", "Ni", "Ni", "Ni", "Ni", "Ni", "Ni", "Ni", "Ni", "Mo", "Mo", "Mo", "Mo", "Ni", "Ni", "Ni", "Ni", "Ni", "Ni", "Ni", "Ni", "Mo", "Mo", "Mo", "Mo", "Ni", "Ni", "Ni", "Ni"], "cartesian_positions_angstrom": [[5.511, 4.761, -14.831], [4.471, 2.569, -14.82], [2.03, 2.859, -14.794], [8.911, 6.837, -14.75], [7.922, 4.607, -14.696], [7.763, 0.865, -14.618], [0.993, 0.638, -14.591], [11.332, 6.653, -14.571], [3.358, 4.807, -13.49], [9.025, 2.636, -13.436], [6.672, 6.594, -13.453], [3.178, 0.831, -13.433], [6.604, 2.868, -13.417], [10.052, 4.849, -13.375], [5.586, 0.612, -13.362], [4.248, 7.091, -13.132], [2.198, 2.816, -12.575], [4.435, 2.694, -12.515], [5.512, 4.817, -12.421], [8.804, 6.839, -12.327], [7.902, 4.56, -12.256], [11.238, 6.538, -12.081], [1.174, 0.799, -12.049], [7.742, 0.993, -11.992], [3.14, 5.29, -10.49], [7.732, 7.93, -10.473], [7.697, 2.762, -10.464], [6.105, 0.052, -10.443], [9.177, 5.355, -10.444], [13.792, 7.929, -10.394], [6.178, 5.3, -10.357], [4.619, 2.686, -10.358], [1.533, 2.661, -10.293], [10.773, 6.214, -9.864], [1.545, 0.845, -9.814], [7.672, 0.919, -9.812], [4.589, 0.898, -9.768], [9.241, 3.574, -9.758], [4.615, 6.191, -9.75], [3.077, 3.562, -9.717], [6.161, 3.536, -9.699], [7.675, 6.217, -9.691], [10.777, 6.223, -7.926], [7.683, 0.907, -7.902], [1.539, 0.87, -7.889], [4.607, 0.886, -7.877], [4.614, 6.21, -7.867], [9.226, 3.568, -7.865], [3.076, 3.564, -7.847], [6.158, 3.548, -7.839], [7.689, 6.218, -7.836], [12.3, 7.115, -7.282], [9.23, 1.776, -7.276], [9.24, 7.102, -7.261], [3.066, 1.772, -7.258], [10.764, 4.459, -7.256], [6.149, 1.768, -7.248], [6.145, 7.105, -7.238], [4.616, 4.441, -7.231], [7.693, 4.439, -7.227], [6.151, 1.773, -5.353], [7.692, 4.44, -5.342], [9.235, 7.104, -5.358], [9.228, 1.776, -5.363], [10.765, 4.45, -5.355], [12.301, 7.108, -5.368], [3.073, 1.774, -5.356], [4.614, 4.442, -5.344], [6.149, 7.106, -5.347], [7.691, 0.889, -4.726], [9.231, 3.551, -4.723], [10.769, 6.22, -4.722], [1.536, 0.89, -4.722], [3.073, 3.552, -4.724], [4.609, 6.219, -4.722], [4.612, 0.888, -4.724], [6.152, 3.55, -4.717], [7.692, 6.219, -4.721], [7.69, 0.888, -2.832], [9.227, 3.552, -2.832], [10.765, 6.215, -2.832], [1.538, 0.888, -2.832], [3.076, 3.552, -2.832], [4.614, 6.215, -2.832], [4.614, 0.888, -2.832], [6.152, 3.552, -2.832], [7.69, 6.215, -2.832], [0.0, 0.0, -2.209], [1.538, 2.664, -2.209], [3.076, 5.327, -2.209], [3.076, 0.0, -2.209], [4.614, 2.664, -2.209], [6.152, 5.327, -2.209], [6.152, 0.0, -2.209], [7.69, 2.664, -2.209], [9.227, 5.327, -2.209], [0.0, 0.0, -0.315], [1.538, 2.664, -0.315], [3.076, 5.327, -0.315], [3.076, 0.0, -0.315], [4.614, 2.664, -0.315], [6.152, 5.327, -0.315], [6.152, 0.0, -0.315], [7.69, 2.664, -0.315], [9.227, 5.327, -0.315], [7.69, 0.888, 0.315], [9.227, 3.552, 0.315], [10.765, 6.215, 0.315], [1.538, 0.888, 0.315], [3.076, 3.552, 0.315], [4.614, 6.215, 0.315], [4.614, 0.888, 0.315], [6.152, 3.552, 0.315], [7.69, 6.215, 0.315], [7.69, 0.888, 2.203], [9.227, 3.552, 2.203], [10.765, 6.215, 2.203], [1.538, 0.888, 2.203], [3.076, 3.552, 2.203], [4.614, 6.215, 2.203], [4.614, 0.888, 2.203], [6.152, 3.552, 2.203], [7.69, 6.215, 2.203], [6.152, 1.776, 2.826], [7.69, 4.44, 2.826], [9.227, 7.103, 2.826], [9.227, 1.776, 2.826], [10.765, 4.44, 2.826], [12.303, 7.103, 2.826], [3.076, 1.776, 2.826], [4.614, 4.44, 2.826], [6.152, 7.103, 2.826], [6.149, 1.778, 4.725], [7.681, 4.438, 4.711], [9.236, 7.093, 4.725], [9.235, 1.773, 4.722], [10.768, 4.446, 4.728], [12.305, 7.114, 4.724], [3.076, 1.771, 4.726], [4.601, 4.439, 4.716], [6.156, 7.098, 4.721], [7.692, 0.906, 5.369], [9.221, 3.549, 5.334], [10.784, 6.223, 5.387], [1.548, 0.882, 5.371], [3.064, 3.545, 5.371], [4.605, 6.216, 5.324], [4.613, 0.872, 5.356], [6.138, 3.555, 5.34], [7.698, 6.209, 5.343], [9.212, 3.553, 7.204], [4.63, 6.196, 7.202], [6.116, 3.59, 7.231], [4.616, 0.851, 7.243], [7.681, 6.186, 7.234], [7.698, 0.93, 7.269], [1.554, 0.868, 7.272], [3.048, 3.531, 7.272], [10.817, 6.225, 7.303], [-0.003, -0.012, 7.816], [6.14, 5.348, 7.823], [9.263, 5.32, 7.815], [4.593, 2.628, 7.816], [7.652, 2.734, 7.876], [10.712, 2.65, 7.883], [6.181, 0.034, 7.9], [7.709, 7.945, 7.902], [3.119, 5.293, 7.911], [4.79, 7.674, 9.657], [9.374, 5.094, 9.662], [4.753, 2.419, 9.663], [5.924, 5.761, 9.749], [7.477, 3.043, 9.775], [6.197, 0.384, 9.794], [10.411, 2.804, 9.786], [7.598, 7.51, 9.795], [3.579, 5.167, 9.8], [8.471, 1.305, 10.875], [3.048, 3.187, 10.939], [9.553, 6.944, 10.942], [12.132, 6.955, 10.982], [1.741, 0.96, 10.982], [5.593, 3.824, 11.076], [7.749, 5.038, 11.09], [10.745, 5.014, 11.892], [4.114, 1.188, 11.89], [5.103, 7.125, 12.21], [6.468, 0.752, 12.214], [9.934, 2.762, 12.215], [7.52, 7.052, 12.249], [3.955, 4.995, 12.257], [7.48, 2.995, 12.386], [6.27, 5.103, 13.299], [2.84, 3.094, 13.386], [9.721, 7.065, 13.389], [8.622, 1.024, 13.455], [8.707, 4.867, 13.45], [5.25, 2.877, 13.444], [1.834, 0.886, 13.477], [12.135, 6.832, 13.48], [7.378, 3.18, 14.745], [10.863, 5.109, 14.614], [5.093, 7.136, 14.702], [3.963, 1.127, 14.606], [4.104, 4.866, 14.674], [7.553, 6.856, 14.675], [6.396, 0.863, 14.674], [9.872, 2.87, 14.673], [5.252, 2.846, 15.915], [8.73, 4.853, 15.924], [12.18, 6.839, 15.929], [1.805, 0.85, 15.925], [6.276, 5.09, 15.93], [9.745, 7.072, 15.92], [8.588, 1.08, 15.966], [2.819, 3.076, 15.913], [7.447, 3.062, 17.196], [10.909, 5.061, 17.147], [5.136, 7.06, 17.204], [3.982, 1.06, 17.132], [4.144, 4.779, 17.167], [7.607, 6.781, 17.176], [6.45, 0.789, 17.187], [9.911, 2.786, 17.184], [6.287, 5.07, 18.397], [9.75, 7.073, 18.4], [8.591, 1.072, 18.44], [2.82, 3.068, 18.386], [5.26, 2.834, 18.416], [8.734, 4.846, 18.44], [12.183, 6.842, 18.462], [1.8, 0.844, 18.455], [7.405, 3.139, 19.669], [10.87, 5.126, 19.678], [5.1, 7.12, 19.729], [3.941, 1.128, 19.652], [4.099, 4.855, 19.647], [7.563, 6.854, 19.664], [6.414, 0.858, 19.696], [9.868, 2.854, 19.685], [5.261, 2.845, 20.854], [8.73, 4.843, 20.905], [12.196, 6.835, 20.957], [1.798, 0.832, 20.945], [6.28, 5.084, 20.886], [9.746, 7.069, 20.919], [8.599, 1.058, 20.989], [2.821, 3.075, 20.896], [7.462, 3.043, 22.168], [10.911, 5.07, 22.203], [5.132, 7.064, 22.325], [3.979, 1.053, 22.151], [4.152, 4.795, 22.131], [7.587, 6.779, 22.176], [6.45, 0.782, 22.214], [9.919, 2.778, 22.2]]}, "structure_relaxed_in_r2scan": {"lattice_angstrom": [[9.227, 0.0, 0.0], [4.614, 7.991, 0.0], [0.814, 0.26, 38.109]], "species": ["Ni", "Ni", "Ni", "Ni", "Ni", "Ni", "Ni", "Ni", "Mo", "Mo", "Mo", "Ni", "Ni", "Ni", "Mo", "Ni", "Si", "Ni", "Ni", "Ni", "Ni", "Ni", "Ni", "Ni", "Si", "Si", "Si", "Si", "Si", "Si", "Si", "Si", "Si", "C", "C", "C", "C", "C", "C", "C", "C", "C", "Si", "Si", "Si", "Si", "Si", "Si", "Si", "Si", "Si", "C", "C", "C", "C", "C", "C", "C", "C", "C", "Si", "Si", "Si", "Si", "Si", "Si", "Si", "Si", "Si", "C", "C", "C", "C", "C", "C", "C", "C", "C", "Si", "Si", "Si", "Si", "Si", "Si", "Si", "Si", "Si", "C", "C", "C", "C", "C", "C", "C", "C", "C", "Si", "Si", "Si", "Si", "Si", "Si", "Si", "Si", "Si", "C", "C", "C", "C", "C", "C", "C", "C", "C", "Si", "Si", "Si", "Si", "Si", "Si", "Si", "Si", "Si", "C", "C", "C", "C", "C", "C", "C", "C", "C", "Si", "Si", "Si", "Si", "Si", "Si", "Si", "Si", "Si", "C", "C", "C", "C", "C", "C", "C", "C", "C", "Si", "Si", "Si", "Si", "Si", "Si", "Si", "Si", "Si", "C", "C", "C", "C", "C", "C", "C", "C", "C", "Si", "Si", "Si", "Ni", "Si", "Si", "Si", "Si", "Si", "Ni", "Ni", "Ni", "Ni", "Ni", "Ni", "Ni", "Mo", "Mo", "Mo", "Ni", "Ni", "Ni", "Ni", "Mo", "Ni", "Ni", "Ni", "Ni", "Ni", "Ni", "Ni", "Ni", "Ni", "Ni", "Ni", "Ni", "Mo", "Mo", "Mo", "Mo", "Ni", "Ni", "Ni", "Ni", "Ni", "Ni", "Ni", "Ni", "Mo", "Mo", "Mo", "Mo", "Ni", "Ni", "Ni", "Ni", "Ni", "Ni", "Ni", "Ni", "Ni", "Ni", "Ni", "Ni", "Ni", "Ni", "Ni", "Ni", "Mo", "Mo", "Mo", "Mo", "Ni", "Ni", "Ni", "Ni", "Ni", "Ni", "Ni", "Ni", "Mo", "Mo", "Mo", "Mo", "Ni", "Ni", "Ni", "Ni"], "cartesian_positions_angstrom": [[5.511, 4.732, -14.858], [4.472, 2.546, -14.83], [2.024, 2.846, -14.793], [8.891, 6.824, -14.759], [7.919, 4.573, -14.733], [7.748, 0.831, -14.639], [0.978, 0.63, -14.641], [11.306, 6.637, -14.588], [3.36, 4.832, -13.512], [8.995, 2.604, -13.471], [6.648, 6.607, -13.501], [3.16, 0.839, -13.446], [6.593, 2.846, -13.433], [10.04, 4.807, -13.402], [5.574, 0.6, -13.386], [4.249, 7.097, -13.136], [2.18, 2.855, -12.577], [4.398, 2.7, -12.524], [5.504, 4.844, -12.438], [8.771, 6.856, -12.326], [7.879, 4.563, -12.293], [11.216, 6.5, -12.07], [1.165, 0.86, -12.044], [7.73, 0.991, -11.979], [3.144, 5.298, -10.482], [7.752, 7.921, -10.464], [7.694, 2.764, -10.468], [6.104, 0.048, -10.444], [9.161, 5.35, -10.46], [13.802, 7.938, -10.372], [6.186, 5.3, -10.38], [4.622, 2.692, -10.366], [1.531, 2.667, -10.287], [10.767, 6.21, -9.863], [1.56, 0.847, -9.816], [7.676, 0.917, -9.803], [4.599, 0.903, -9.759], [9.24, 3.571, -9.756], [4.622, 6.196, -9.749], [3.075, 3.567, -9.721], [6.161, 3.539, -9.701], [7.672, 6.215, -9.68], [10.774, 6.22, -7.923], [7.684, 0.906, -7.897], [1.547, 0.868, -7.885], [4.613, 0.889, -7.874], [4.616, 6.211, -7.868], [9.228, 3.567, -7.866], [3.076, 3.566, -7.849], [6.16, 3.546, -7.844], [7.688, 6.216, -7.833], [12.301, 7.114, -7.278], [9.235, 1.775, -7.275], [9.242, 7.103, -7.255], [3.071, 1.775, -7.254], [10.765, 4.458, -7.25], [6.153, 1.77, -7.24], [6.146, 7.104, -7.232], [4.618, 4.442, -7.231], [7.694, 4.438, -7.222], [6.154, 1.773, -5.35], [7.693, 4.438, -5.34], [9.236, 7.104, -5.356], [9.231, 1.775, -5.362], [10.765, 4.449, -5.354], [12.301, 7.108, -5.366], [3.074, 1.775, -5.354], [4.615, 4.441, -5.344], [6.149, 7.107, -5.345], [7.693, 0.888, -4.726], [9.232, 3.55, -4.722], [10.769, 6.219, -4.721], [1.538, 0.89, -4.721], [3.074, 3.552, -4.724], [4.61, 6.219, -4.722], [4.614, 0.888, -4.723], [6.152, 3.55, -4.716], [7.692, 6.218, -4.721], [7.69, 0.888, -2.832], [9.227, 3.552, -2.832], [10.765, 6.215, -2.832], [1.538, 0.888, -2.832], [3.076, 3.552, -2.832], [4.614, 6.215, -2.832], [4.614, 0.888, -2.832], [6.152, 3.552, -2.832], [7.69, 6.215, -2.832], [0.0, 0.0, -2.209], [1.538, 2.664, -2.209], [3.076, 5.327, -2.209], [3.076, 0.0, -2.209], [4.614, 2.664, -2.209], [6.152, 5.327, -2.209], [6.152, 0.0, -2.209], [7.69, 2.664, -2.209], [9.227, 5.327, -2.209], [0.0, 0.0, -0.315], [1.538, 2.664, -0.315], [3.076, 5.327, -0.315], [3.076, 0.0, -0.315], [4.614, 2.664, -0.315], [6.152, 5.327, -0.315], [6.152, 0.0, -0.315], [7.69, 2.664, -0.315], [9.227, 5.327, -0.315], [7.69, 0.888, 0.315], [9.227, 3.552, 0.315], [10.765, 6.215, 0.315], [1.538, 0.888, 0.315], [3.076, 3.552, 0.315], [4.614, 6.215, 0.315], [4.614, 0.888, 0.315], [6.152, 3.552, 0.315], [7.69, 6.215, 0.315], [7.69, 0.888, 2.203], [9.227, 3.552, 2.203], [10.765, 6.215, 2.203], [1.538, 0.888, 2.203], [3.076, 3.552, 2.203], [4.614, 6.215, 2.203], [4.614, 0.888, 2.203], [6.152, 3.552, 2.203], [7.69, 6.215, 2.203], [6.152, 1.776, 2.826], [7.69, 4.44, 2.826], [9.227, 7.103, 2.826], [9.227, 1.776, 2.826], [10.765, 4.44, 2.826], [12.303, 7.103, 2.826], [3.076, 1.776, 2.826], [4.614, 4.44, 2.826], [6.152, 7.103, 2.826], [6.148, 1.777, 4.724], [7.68, 4.44, 4.71], [9.238, 7.095, 4.724], [9.232, 1.772, 4.723], [10.767, 4.447, 4.73], [12.302, 7.116, 4.725], [3.075, 1.771, 4.728], [4.601, 4.441, 4.716], [6.155, 7.099, 4.72], [7.69, 0.906, 5.373], [9.22, 3.55, 5.327], [10.782, 6.225, 5.388], [1.544, 0.882, 5.369], [3.064, 3.546, 5.371], [4.603, 6.219, 5.322], [4.613, 0.874, 5.354], [6.137, 3.555, 5.333], [7.7, 6.211, 5.337], [9.212, 3.56, 7.194], [4.628, 6.203, 7.203], [6.118, 3.592, 7.218], [4.612, 0.854, 7.24], [7.683, 6.194, 7.228], [7.695, 0.935, 7.276], [1.547, 0.866, 7.272], [3.048, 3.538, 7.275], [10.814, 6.227, 7.31], [-0.008, -0.008, 7.832], [6.141, 5.351, 7.793], [9.261, 5.322, 7.822], [4.598, 2.629, 7.819], [7.65, 2.743, 7.868], [10.709, 2.652, 7.879], [6.176, 0.043, 7.914], [7.706, 7.948, 7.898], [3.118, 5.302, 7.909], [4.802, 7.66, 9.667], [9.338, 5.038, 9.658], [4.76, 2.443, 9.653], [5.924, 5.748, 9.723], [7.525, 3.065, 9.758], [6.198, 0.384, 9.804], [10.383, 2.796, 9.764], [7.562, 7.511, 9.78], [3.593, 5.197, 9.785], [8.464, 1.291, 10.875], [3.037, 3.2, 10.92], [9.54, 6.914, 10.926], [12.105, 6.948, 10.992], [1.75, 0.99, 10.985], [5.565, 3.857, 11.062], [7.717, 5.096, 11.085], [10.765, 4.999, 11.88], [4.143, 1.16, 11.802], [5.116, 7.109, 12.197], [6.472, 0.734, 12.226], [9.94, 2.756, 12.218], [7.538, 7.068, 12.282], [3.954, 4.984, 12.281], [7.462, 3.017, 12.351], [6.266, 5.108, 13.354], [2.841, 3.099, 13.394], [9.716, 7.064, 13.404], [8.615, 1.034, 13.439], [8.726, 4.851, 13.415], [5.249, 2.841, 13.401], [1.84, 0.895, 13.478], [12.129, 6.824, 13.487], [7.395, 3.145, 14.732], [10.867, 5.1, 14.626], [5.081, 7.154, 14.691], [3.965, 1.113, 14.613], [4.1, 4.865, 14.677], [7.552, 6.862, 14.683], [6.409, 0.856, 14.668], [9.869, 2.857, 14.659], [5.254, 2.848, 15.915], [8.723, 4.848, 15.926], [12.188, 6.827, 15.955], [1.804, 0.839, 15.946], [6.272, 5.091, 15.911], [9.752, 7.07, 15.918], [8.582, 1.085, 15.954], [2.813, 3.071, 15.91], [7.449, 3.051, 17.188], [10.908, 5.046, 17.134], [5.14, 7.051, 17.199], [3.99, 1.05, 17.111], [4.149, 4.779, 17.168], [7.605, 6.772, 17.175], [6.45, 0.787, 17.19], [9.906, 2.781, 17.183], [6.288, 5.059, 18.393], [9.746, 7.066, 18.401], [8.595, 1.062, 18.434], [2.827, 3.064, 18.385], [5.266, 2.819, 18.4], [8.737, 4.833, 18.417], [12.185, 6.827, 18.452], [1.812, 0.834, 18.444], [7.414, 3.12, 19.652], [10.873, 5.115, 19.658], [5.104, 7.103, 19.709], [3.948, 1.114, 19.641], [4.098, 4.847, 19.637], [7.562, 6.848, 19.646], [6.414, 0.851, 19.684], [9.875, 2.849, 19.664], [5.27, 2.827, 20.85], [8.74, 4.824, 20.886], [12.203, 6.823, 20.962], [1.805, 0.815, 20.942], [6.285, 5.068, 20.86], [9.742, 7.06, 20.895], [8.604, 1.054, 20.951], [2.826, 3.065, 20.873], [7.474, 3.024, 22.154], [10.906, 5.082, 22.196], [5.132, 7.053, 22.335], [3.98, 1.046, 22.151], [4.149, 4.795, 22.099], [7.573, 6.767, 22.13], [6.451, 0.786, 22.176], [9.92, 2.789, 22.16]]}}], "notes_on_the_results": {"notes": ["the search could add or remove atoms at the chemical potentials given, as if from a reservoir, and the interface energy includes what that gained; had the two crystals been their only source, with pure elements left over, the same cells would give 1.95 J/m², or less if those elements reacted in turn"]}, "run_times": ["structure search with the learned potential PET-MAD, 2 runs (191 to 256 atoms): 1,272 to 1,281 s each on 16 vCPUs (AMD EPYC).", "r²SCAN relaxation in our DFT code, 2 runs (191 to 256 atoms): 132 to 534 s each on 16 vCPUs (AMD EPYC, Intel Xeon).", "r²SCAN single point in our DFT code (191 atoms): 1,910 s on 16 vCPUs (AMD EPYC).", "r²SCAN single point in our DFT code (256 atoms): 398 s on 60 vCPUs (AMD EPYC)."]}